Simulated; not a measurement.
{"formula": "SnO2", "space_group": "P4_2/mnm", "property": "point defect", "of": {"defect": "Cr on Sn's site"}, "method": {"name": "HSE06 supercell at one k-point, with the atoms relaxed from where r²SCAN left them after a search in PBEsol, and corrected for its size", "program": "VASP 6.6.1, with our DFT code for the band gap and the permittivities, and pydefect 0.10.1 for the correction", "known_error": "Twelve levels of V to Ni in five semiconductors, none an oxide or halide, lay 0.2 eV too near the valence band on average and up to 0.75; those tests had no relaxation in the hybrid. This method failed a later check on 3d metals on a host atom's site, though it would have passed without the cases in Ge. It missed 10 of 29 measured levels, and we allowed at most a fifth. With each missed one put at a band edge, it was off by 22% of the gap on average, and a guess of mid-gap by 22%. That leaves out 16 more, which it hadn't settled or hadn't been run for. Of the 14 in hosts other than Ge it missed 1, and was off by 9%, against that guess's 22%."}, "notes": ["Charges from +2 to −2 were calculated, in a supercell of 72 atoms whose images lie 9.5 Å apart. There, at one mean-value k-point, away from Γ, VASP relaxed 27 defect structures with PBEsol, and then, with r²SCAN, the best at each charge that the defect held. A relaxation stops, often at its first step in the second functional, once it is predicted to gain under 4 meV more in the first or 8 meV in the second, and that gain is counted. One that runs out of steps may have up to 50 meV left. The size correction (after Kumagai and Oba) uses a static permittivity of 9.6 to 11.9 by axis.", "Only the nearest neighbours are listed, so longer bonds may be left out.", "The remaining notes are on the crystal's structure and ground state.", "The gap of an oxide of Zn, Cd, In or tetravalent Sn in r²SCAN is often half the real one."], "caution": "Some of these results are doubtful; see the notes after them.", "structure": {"cell": {"a": 4.76, "c": 3.201}, "sites": [["Sn", "2a", 0, 0, 0], ["O", "4f", 0.3059, 0.3059, 0]], "relaxed_in": "r²SCAN", "starting_structure": "a measured one from the Crystallography Open Database"}, "values": {"host_band_gap_eV": 2.84, "stable_charges": [1, 0, -1], "further_charges_may_be_stable": true, "transition_levels": [{"charges": "+1/0", "above_valence_band_eV": 0.46, "below_conduction_band_eV": 2.38}, {"charges": "0/-1", "above_valence_band_eV": 1.66, "below_conduction_band_eV": 1.18}], "capture_of_a_carrier": {"charge_before": -1, "captures": "hole", "zero_phonon_line_eV": 1.66, "relaxation_energy_eV": 0.81, "mean_phonon_energy_meV": 78, "huang_rhys_factor": 10.4, "classical_barrier_to_nonradiative_capture_eV": 0.22, "emission_peak_if_radiative_eV": 0.85, "emission_width_at_300_K_eV": 0.62}}, "ground_state": {"method": "r²SCAN", "program": "our DFT code", "energy_above_hull_meV_per_atom": 0, "magnetic_order": "none"}, "notes_on_the_results": {"notes": ["VASP then relaxed the perfect cell and seven of the defect's structures in HSE06, on the same lattice. The perfect cell's atoms hardly moved. The valence-band top is the perfect cell's highest level, moved by r²SCAN's step from its k-point to the true top, and the gap of 2.8 eV is HSE06's by our DFT code. These values leave out spin–orbit coupling, which hardly changes the ground state's gap.", "With r²SCAN, VASP also ran the states that are stable or nearly so in a larger supercell, of 144 atoms whose images lie 13.5 Å apart, but not every run there finished and came to rest. So they all keep the first cell's energies.", "As the Fermi level rises through the gap, the defect's charge goes from +1 to 0, then −1. (+1/0) lies 0.46 eV above the valence-band top and 2.38 eV below the conduction-band bottom. (0/−1) lies 1.66 eV above the valence-band top and 1.18 eV below the conduction-band bottom.", "Counting from the valence-band top, the study from r²SCAN's energies, in the same gap, has (+2/+1) at 0.16 eV; (+1/0) at 1.15 eV; (0/−1) at 2.20 eV.", "At a charge of +1, with one unpaired electron and 75% of the atoms' spin on one Cr, it has 6 O at 1.89 Å, where Sn had 6 O at 2.06 Å. At a charge of 0, with two unpaired electrons and 90% of the atoms' spin on one Cr, it has 6 O at 1.93 to 1.96 Å, where Sn had 6 O at 2.06 Å. At a charge of −1, with three unpaired electrons and 97% of the atoms' spin on one Cr, it has 6 O at 2.02 Å, where Sn had 6 O at 2.06 Å.", "In HSE06 some of the charge is in a band at a charge of −2, so that state is left out.", "At a charge of −2 the run of a structure that isn't among the stable ones in r²SCAN didn't finish soundly, and is left out.", "The defect's own relaxation in HSE06 gained 0.04 eV at +2, 0.01 eV at +1, 0.00 eV at 0 and 0.01 eV at −1.", "At a charge of −1 the defect can capture a hole from the valence-band top, which frees 1.66 eV. The atoms then move, by 0.9 amu^½ Å in mass-weighted distance, and give 0.81 eV to phonons, so the emission peaks at 0.85 eV. Of that relaxation, 0.30 eV is the correction for the cell's size, mostly for the ions' polarisation beyond it. The motion and its forces are only those within the cell. By the forces that set off that motion, the phonons' mean energy is 78 meV, and so the Huang–Rhys factor is 10. That makes the band 0.59 eV wide at half its height in the cold, and 0.62 eV at 300 K. The two states' parabolas cross 0.22 eV up, which is the classical barrier to capture without light. Any error in HSE06's gap passes into these energies. Stiff modes rule the phonons' mean energy, so the Huang–Rhys factor is a lower bound. This isn't the light of a transition within Cr's own d or f shells, which wasn't calculated. In our one test, HSE06 put the emission of C in GaN 0.6 eV too low.", "At a charge of 0 at least one starting structure didn't settle, or rearranged the whole cell, and is left out. Where Cr has a partly filled d or f shell, its levels are less sure, since its starting structures and spins come from semilocal functionals, and a hybrid too can misplace such a shell.", "HSE06 often makes so wide a gap too narrow, by a few tenths of an eV or, in the widest, by over 2 eV, so levels may lie further from one edge or both than is given, and one just inside the true gap may be missed.", "The functionals r²SCAN and HSE06 agree that this defect can turn positive (a donor level) or negative (an acceptor level), but not on its charges: in r²SCAN it is stable at a charge of +2, +1, 0 and −1; in HSE06 at +1, 0 and −1. A level counts here however deep it is, and needn't dope the crystal. Further charges may be stable in HSE06. Of the levels that can be compared, (+1/0) differs most: r²SCAN and HSE06 put it 41% and 16% of the way up their gaps, and differ by 25% of the gap. These results aren't independent: the hybrid starts from r²SCAN's structures and spins and tries no other charge, and r²SCAN takes HSE06's band edges. The defect wasn't calculated in DD-RSH-CAM.", "Across a series of dopants on Sn's site in this crystal, r²SCAN, HSE06 and DD-RSH-CAM only partly agree on the trend of the levels that all three give as values. Among 12 dopants, 15 pairs of those levels have the same charges and lie at least 5% of the gap apart in some functional, and all three put 10 of these pairs in the same order. That leaves out any level that one of them doesn't settle, on which they may agree less. On whether a dopant can turn positive, negative, both or neither anywhere in the gap, they agree for 8 of the 12 whose stable charges all three give."]}, "run_times": {"this_property": ["Our DFT code, r²SCAN single point (6 atoms, 175 k-points): 2 s on 4 vCPUs (AMD EPYC).", "Our DFT code, HSE06 single point (6 atoms, 175 k-points): 9 s on 16 vCPUs (AMD EPYC).", "Our DFT code, r²SCAN single point with band energies (6 atoms, 250 k-points, bands at 4 k-points): 5 s on 4 vCPUs (AMD EPYC).", "Our DFT code, r²SCAN DFPT Γ-point phonons, permittivity and Born charges with their ground state (6 atoms, 192 k-points, further k-points of its own for the field's response): 4 s on one H100 GPU.", "pydefect, finite-size charge corrections, 33 runs: 2 to 3 s each on 4 vCPUs, summing to 81 s.", "Its runs, timed or not, include those on the perfect crystal, and the semilocal search for the defect's structures."]}}